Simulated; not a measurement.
{"formula": "LaCu8Zn4", "space_group": "I4/mmm", "property": "plasma frequency and Fermi velocity", "method": {"name": "r²SCAN", "program": "The DFT code and BoltzTraP2 26.3.1", "known_error": "In our tests on 28 metals, its plasma frequencies missed the measured ones by 13% in the median and were mostly too high, most of all in the magnets Fe and FeSn, at 1.7 and 2.6 times the measured."}, "notes": ["BoltzTraP2 interpolated the bands from 780 irreducible k-points. The sums over the Fermi surface are at 300 K, without spin–orbit coupling. The plasma frequency is Drude's, unscreened. All electrons are taken to have one mean free path λ, which isn't calculated. Correlations that make electrons heavier are left out."], "values": {"plasma_frequency_eV": 4.98, "rms_fermi_velocity_1e5_m_per_s": 5.61, "resistivity_times_mean_free_path_1e-16_ohm_m2": 12.2, "lowest_plasma_frequency_eV": 4.52, "highest_plasma_frequency_eV": 5.2, "resistivity_times_mean_free_path_along_best_axis_1e-16_ohm_m2": 11.4, "resistivity_times_mean_free_path_along_worst_axis_1e-16_ohm_m2": 14.3}, "structure": {"cell": {"a": 8.712, "c": 4.839}, "sites": [["La", "2a", 0, 0, 0], ["Cu", "8i", 0.3588, 0, 0], ["Cu", "8j", 0.2639, 0.5, 0], ["Zn", "8f", 0.25, 0.25, 0.25]], "relaxed_in": "r²SCAN", "starting_structure": "a calculated one from the Alexandria database"}, "ground_state": {"method": "r²SCAN", "program": "dft", "energy_above_hull_meV_per_atom": 62, "magnetic_order": "none"}, "notes_on_the_results": {"notes": ["The plasma frequency is 5.20 eV in the ab plane and 4.52 along c, with a root mean square of 4.98. On their own k-mesh, these sums have 0.43 states per eV and atom at the Fermi level.", "The resistivity times λ is 11.4 × 10⁻¹⁶ Ω m² in the ab plane and 14.3 along c, with a harmonic mean of 12.2."]}, "run_times": {"this_property": ["r²SCAN single point with band energies (13 atoms, 256 k-points, bands at 51 k-points): 20 s on 4 vCPUs (AMD EPYC).", "r²SCAN single point with band energies, 6 runs (13 atoms, 256 k-points): from 14 s (bands at 120 k-points) to 49 s (bands at 320 k-points) on 16 vCPUs, summing to 2.8 min.", "BoltzTraP2, band interpolation and Boltzmann transport, 4 runs (13 atoms, 7 bands): from 5 s (51 irreducible k-points) to 12 s (780 irreducible k-points) on 4 vCPUs (AMD EPYC), summing to 37 s.", "Together these used 48 vCPU-minutes."]}}